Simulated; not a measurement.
{"property": "binding energies and charge levels of a defect pair", "host": "bulk hexagonal BN", "formula": "BN", "space_group": "P6_3/mmc", "defect": "Be on a site of B next to Mg on a site of B", "symbol": "Be_B–Mg_B", "method": "The defects' values and the gaps are calculated by DFT, and not measured. The main ones are the hybrid HSE06's, with PBE0's and r²SCAN's beside them where those were obtained. The program is the DFT code, a plane-wave PAW code, at 420 eV, with one mean-value k-point in each supercell. In every functional the cell is held at the measured lattice, and the host's sites and the distances between them are r²SCAN's. At each charge r²SCAN relaxed many starts in the small cell (sites, bonds made or broken, spins and random moves), and the best of those in the main cell. HSE06 then relaxed the best few at the charges that might be stable, with further starts where a carrier might settle on one atom. PBE0, whose gap is wider, relaxed HSE06's lowest states again. Charged cells have Kumagai and Oba's correction (Phys. Rev. B 89, 195205), by our own code, with the static permittivity. Band edges are the perfect crystal's in the same functional, a hybrid's from a coarse mesh plus r²SCAN's change to a fine one, and they aren't shifted to the measured gap. As a check of the size, r²SCAN's lowest structures were relaxed again in the large cell. There is no spin–orbit coupling, dispersion term or vibrational energy. Each run's spin is collinear and fixed. Open shells with no net spin were tried only on dangling bonds in a covalent crystal, or where some moments had turned over by themselves. Holes on separate anions were mostly tried only with parallel spins, so their net spin is undecided.", "known_error": "Against 60 measured levels of pairs, most of them in Si and none a deep one in an oxide, this method's HSE06 missed by 0.09 eV on average and by at most 0.42, so close levels or spins may be in the wrong order, and 14 of the 60 came out metastable or at or beyond a band's edge. Against 18 measured binding energies HSE06 missed by 0.21 eV on average and by at most 0.74, nearly always binding too strongly. Other functionals' values weren't checked against measurements. Levels in wide-gap oxides and nitrides are probably less sure, since they move with the share of exact exchange. The large cell moved about 95% of r²SCAN's levels and bindings by 0.09 eV or less, though it tends to move a layered host's further. Searching 61 defects again, with three times the random moves, found a lower state in HSE06 for 5 of them, by 0.2 to 0.5 eV, and at 7 of 183 stable charges.", "definitions": "The two parts are nearest neighbours of their kinds of site, except where an atom has left its site and joins them, and an interstitial lies beside its partner or on an atom beside it. A binding energy is the separate parts' energy less the pair's, so it's positive where they attract. At a fixed charge the parts share it in the cheapest way that their counted states allow, which may leave a hole (h⁺) or an electron (e⁻) to the crystal. At a given Fermi level each has its own stable charge, and electrons come and go at that level. A neutral defect is the lowest of its neutral state and its charged ones with their carriers given to the crystal, at the band's edge or self-trapped. Each charge has the lowest sites, shape and spin that were found for it, so a level may join states on unlike sites. Levels are thermodynamic. Stable charges, structures and unlabelled values are HSE06's. A level at or just beyond an edge is of a localised state, and may lie inside the real gap, above all where HSE06's is too narrow. Another functional's values are for the same charges, from its own valence band, and may lie outside its own gap. They're left out where no such state was obtained in it, or its lowest isn't counted. A state isn't counted if a carrier has over 30% of its weight spread on the far half of the atoms, so shallow, hydrogen-like levels are missing, and such a donor or acceptor shows as charged across the gap. Nor is one in which the host breaks down at an extreme charge, by joining its anions with more holes than the parts bring or by further atoms leaving their sites, though most that have a milder charge's shape do count, as do most pairs with v_O at +2. Such states weren't searched in full. A state's energy is its cell's less the perfect cell's, with its electrons exchanged at the valence band's top and no reservoir for its atoms. Its nearest atoms are in Å from its middle. An atom's moment is the spin in its share of the cell, which can be a neighbour's dangling bond's. A small v is a vacancy.", "notes_with_values_in_HSE06_unless_they_name_another_method": ["Some of these results are doubtful; see the notes after them."], "band_gap_eV": {"HSE06": 5.55, "PBE0": 6.3, "r2SCAN": 4.79}, "binding_energies": {"at_fixed_charge": [{"reaction": "Be_B(0) + Mg_B(+1) + h⁺ → Be_B–Mg_B(+2)", "binding_eV": {"HSE06": 1.25}}, {"reaction": "Be_B(0) + Mg_B(+1) → Be_B–Mg_B(+1)", "binding_eV": {"HSE06": 1.01, "PBE0": 1.04}}, {"reaction": "Be_B(-1) + Mg_B(+1) → Be_B–Mg_B(0)", "binding_eV": {"HSE06": 1.41, "PBE0": 1.42, "r2SCAN": 1.39, "r2SCAN_in_the_large_cell": 1.49}}, {"reaction": "Be_B(-1) + Mg_B(0) → Be_B–Mg_B(-1)", "binding_eV": {"HSE06": 0.74, "PBE0": 0.74, "r2SCAN": 0.73, "r2SCAN_in_the_large_cell": 0.8}}, {"reaction": "Be_B(-1) + Mg_B(-1) → Be_B–Mg_B(-2)", "binding_eV": {"HSE06": 0.03, "PBE0": 0.04, "r2SCAN": 0.03, "r2SCAN_in_the_large_cell": 0.1}}], "by_fermi_level_in_HSE06": [{"fermi_level": "the valence band's top", "reaction": "Be_B(0) + Mg_B(+1) → Be_B–Mg_B(+2) + e⁻", "binding_eV": {"HSE06": 1.25}}, {"fermi_level": "mid-gap", "reaction": "Be_B(-1) + Mg_B(-1) → Be_B–Mg_B(-2)", "binding_eV": {"HSE06": 0.03}}, {"fermi_level": "the conduction band's bottom", "reaction": "Be_B(-1) + Mg_B(-1) → Be_B–Mg_B(-2)", "binding_eV": {"HSE06": 0.03}}], "between_neutral_defects_in_HSE06": {"binding_eV": {"HSE06": 1.71}, "with_their_carriers_in_the_crystal": []}}, "stable_charges_in_HSE06": [2, 1, 0, -1, -2], "charge_transition_levels": [{"transition": "(+2/+1)", "above_valence_band_eV": {"HSE06": 0.23, "PBE0": 0.61}, "below_conduction_band_in_HSE06_eV": 5.32}, {"transition": "(+1/0)", "above_valence_band_eV": {"HSE06": 0.29, "PBE0": 0.67}, "below_conduction_band_in_HSE06_eV": 5.26}, {"transition": "(0/-1)", "above_valence_band_eV": {"HSE06": 1.65, "PBE0": 2.02, "r2SCAN": 1.23, "r2SCAN_in_the_large_cell": 1.3}, "below_conduction_band_in_HSE06_eV": 3.9}, {"transition": "(-1/-2)", "above_valence_band_eV": {"HSE06": 2.56, "PBE0": 2.93, "r2SCAN": 2.23, "r2SCAN_in_the_large_cell": 2.3}, "below_conduction_band_in_HSE06_eV": 2.99}], "parts_alone": {"Be_B": {"stable_charges_in_HSE06": [0, -1], "charge_transition_levels": [{"transition": "(0/-1)", "above_valence_band_eV": {"HSE06": 0.69, "PBE0": 1.04, "r2SCAN": 0.45, "r2SCAN_in_the_large_cell": 0.55}, "below_conduction_band_in_HSE06_eV": 4.87}]}, "Mg_B": {"stable_charges_in_HSE06": [1, 0, -1], "charge_transition_levels": [{"transition": "(+1/0)", "above_valence_band_eV": {"HSE06": 0.98, "PBE0": 1.35, "r2SCAN": 0.57, "r2SCAN_in_the_large_cell": 0.61}, "below_conduction_band_in_HSE06_eV": 4.57}, {"transition": "(0/-1)", "above_valence_band_eV": {"HSE06": 1.85, "PBE0": 2.22, "r2SCAN": 1.53, "r2SCAN_in_the_large_cell": 1.61}, "below_conduction_band_in_HSE06_eV": 3.7}]}}, "states": [{"method": "HSE06", "charge": 3, "stable_for_fermi_levels_eV": null, "net_spin_μB": 1, "structure": "One Mg lies between the sites, with 4 N at 2.03 to 2.17 Å and 1 B at 2.56 Å. One Be lies between the sites, with 4 N at 1.61 to 1.82 Å. A 3-fold site of B is empty, 1.21 Å from the Mg and 2.81 Å from the Be. Those two atoms are 3.17 Å apart. Of the host's other atoms, these have drawn together: N–N from 2.50 to 1.58 Å. Its largest moments, in μB, are 0.71 on N, 0.69 on N and -0.62 on N. With opposed moments it may be a broken-symmetry stand-in, in which case the true spin state and the gaps to other spins may differ.", "energy_eV": {"HSE06": -1695.387}, "of_which_Kumagai_Oba_correction_eV": 2.92}, {"method": "HSE06", "charge": 2, "stable_for_fermi_levels_eV": [0.0, 0.23], "net_spin_μB": 2, "structure": "One Mg lies between the sites, with 5 N at 2.07 to 2.60 Å, 3 B at 2.37 to 2.58 Å and 1 Be at 2.67 Å. One Be lies between the sites, with 3 N at 1.58 to 1.80 Å. A 3-fold site of B is empty, 1.64 Å from the Mg and 1.17 Å from the Be. Those two atoms are 2.67 Å apart. Of the host's other atoms, these have drawn together: B–N from 2.50 to 1.58 Å. Of the host's other atoms, these have drawn apart: N–N from 1.45 to 2.48 Å. Its largest moments, in μB, are 0.73 on N, 0.58 on N and 0.28 on N.", "energy_eV": {"HSE06": -1697.304}, "of_which_Kumagai_Oba_correction_eV": 1.431, "nearest_atoms": ["Mg 0.77 0.24 1.18", "Be -0.52 -0.03 -1.15", "N -1.47 -0.93 -0.27", "N -0.21 1.33 -0.35", "N -0.26 -0.21 -2.92", "N 1.96 -1.01 0.03", "N 2.19 1.45 0.18", "N 3.32 -1.14 -0.02"], "next_state_found": {"method": "HSE06", "higher_by_eV": {"HSE06": 0.62}, "net_spin_μB": 2, "structure": "One Mg lies between the sites, with 4 N at 1.98 to 2.20 Å. One Be lies between the sites, with 4 N at 1.60 to 1.88 Å. A 3-fold site of B is empty, 1.14 Å from the Mg and 2.74 Å from the Be. Those two atoms are 3.06 Å apart. Of the host's other atoms, these have drawn together: N–N from 2.50 to 1.57 Å. Its largest moments, in μB, are 0.64 on N, 0.59 on N and 0.29 on N."}}, {"method": "HSE06", "charge": 1, "stable_for_fermi_levels_eV": [0.23, 0.29], "net_spin_μB": 1, "structure": "One Mg lies between the sites, with 4 N at 2.00 to 2.23 Å. One Be lies between the sites, with 4 N at 1.58 to 1.87 Å. A 3-fold site of B is empty, 1.08 Å from the Mg and 2.72 Å from the Be. Those two atoms are 2.99 Å apart. Of the host's other atoms, these have drawn together: N–N from 2.50 to 1.59 Å. Its largest moments, in μB, are 0.64 on N and 0.17 on N.", "energy_eV": {"HSE06": -1697.069}, "of_which_Kumagai_Oba_correction_eV": 0.376, "nearest_atoms": ["Mg 0.56 -0.04 1.06", "Be -1.50 0.11 -1.11", "N 2.21 -0.73 0.16", "N -1.53 1.58 -0.55", "N -1.02 -0.89 0.05", "N 0.95 1.60 -0.01", "N -1.56 -0.06 -2.92", "N -2.61 -0.94 -0.02"], "next_state_found": {"method": "HSE06", "higher_by_eV": {"HSE06": 0.17}, "net_spin_μB": 1, "structure": "One Mg lies between the sites, with 5 N at 1.99 to 2.51 Å and 2 B at 2.34 to 2.50 Å. One Be lies between the sites, with 3 N at 1.57 to 1.85 Å. A 3-fold site of B is empty, 1.80 Å from the Mg and 1.08 Å from the Be. Those two atoms are 2.71 Å apart. Of the host's other atoms, these have drawn together: N–N from 2.50 to 1.47 Å. Its largest moments, in μB, are 0.47 on N and 0.33 on N."}}, {"method": "HSE06", "charge": 0, "stable_for_fermi_levels_eV": [0.29, 1.65], "net_spin_μB": 2, "structure": "One Mg lies between the sites, with 4 N at 2.00 to 2.06 Å and 1 Be at 2.55 Å. One Be lies 0.37 Å from a 3-fold site of B, with 3 N at 1.55 to 1.59 Å. A 3-fold site of B is empty, 1.46 Å from the Mg and 3.96 Å from the Be. Those two atoms are 2.55 Å apart. Its largest moments, in μB, are 0.57 on N, 0.56 on N and 0.51 on N.", "energy_eV": {"HSE06": -1696.781}, "of_which_Kumagai_Oba_correction_eV": 0, "nearest_atoms": ["Mg 0.28 0.17 -0.27", "Be -0.75 -0.44 1.98", "N 1.78 -0.53 -1.49", "N -0.72 -1.96 1.71", "N -2.06 0.35 1.72", "N 0.43 1.82 -1.48", "N 0.61 0.35 1.75", "N -0.92 -0.52 -1.71"], "next_state_found": {"method": "HSE06", "higher_by_eV": {"HSE06": 0.73}, "net_spin_μB": 0, "structure": "One Mg lies 0.89 Å from a 3-fold site of B, with 4 N at 1.93 to 2.37 Å. One Be lies between the sites, with 4 N at 1.56 to 1.97 Å. Those two atoms are 2.81 Å apart. Of the host's other atoms, these have drawn together: N–N from 2.50 to 1.58 Å."}}, {"method": "HSE06", "charge": -1, "stable_for_fermi_levels_eV": [1.65, 2.56], "net_spin_μB": 1, "structure": "One Mg lies between the sites, with 4 N at 1.93 to 2.09 Å. One Be lies on a 3-fold site of B, with 3 N at 1.54 to 1.58 Å. A 3-fold site of B is empty, 1.29 Å from the Mg and 3.88 Å from the Be. Those two atoms are 2.69 Å apart. Its largest moments, in μB, are 0.63 on N and 0.13 on N.", "energy_eV": {"HSE06": -1695.127}, "of_which_Kumagai_Oba_correction_eV": 0.266, "nearest_atoms": ["Mg 0.38 0.23 -0.34", "Be -0.82 -0.48 1.97", "N -0.80 -2.02 1.82", "N -2.14 0.30 1.82", "N 0.39 1.83 -1.45", "N 0.54 0.30 1.74", "N 1.79 -0.57 -1.39", "N -0.96 -0.54 -1.64"]}, {"method": "HSE06", "charge": -2, "stable_for_fermi_levels_eV": [2.56, 5.55], "net_spin_μB": 0, "structure": "One Mg lies between the sites, with 4 N at 1.91 to 2.15 Å. One Be lies on a 3-fold site of B, with 3 N at 1.54 to 1.58 Å. A 3-fold site of B is empty, 1.17 Å from the Mg and 3.83 Å from the Be. Those two atoms are 2.73 Å apart.", "energy_eV": {"HSE06": -1692.57}, "of_which_Kumagai_Oba_correction_eV": 1.207, "nearest_atoms": ["Mg 0.35 0.21 -0.41", "Be -0.81 -0.47 1.98", "N -0.79 -2.01 1.90", "N -2.13 0.31 1.90", "N 0.55 0.31 1.73", "N -0.94 -0.53 -1.60", "N 1.87 -0.56 -1.26", "N 0.44 1.91 -1.27"], "next_state_found": {"method": "HSE06", "higher_by_eV": {"HSE06": 0.47}, "net_spin_μB": 0, "structure": "One N lies between the sites, with 2 B at 1.43 to 1.58 Å, 1 Be at 1.63 Å and 1 Mg at 1.92 Å. One Be lies 0.43 Å from a 3-fold site of B, with 3 N at 1.57 to 1.63 Å. One Mg lies 0.94 Å from a 3-fold site of B, with 4 N at 1.88 to 2.18 Å. A 3-fold site of N is empty, 1.19 Å from the N, 1.52 Å from the Be and 1.88 Å from the Mg."}}], "search": {"charges_tried": [-4, -3, -2, -1, 0, 1, 2, 3, 4], "r2SCAN_relaxations_in_the_small_cell": 498, "r2SCAN_relaxations_in_the_main_cell": 58, "HSE06_relaxations": 32}, "host_crystal": {"lattice": "measured (Wyckoff, Crystal Structures, volume 1, 1963), with the atoms relaxed in r²SCAN", "primitive_cell_Å": ["2.5040 0.0000 0.0000", "-1.2520 2.1685 0.0000", "0.0000 0.0000 6.6610"], "atoms_Å": ["B 0.0000 1.4457 1.6652", "B 1.2520 0.7228 4.9958", "N 0.0000 1.4457 4.9958", "N 1.2520 0.7228 1.6652"], "static_permittivity_in_r2SCAN_xx_yy_zz": [6.2, 6.2, 3.1], "supercells": {"small": {"atoms": 96, "nearest_image_Å": 10}, "main": {"atoms": 168, "nearest_image_Å": 12.8, "matrix": [[-2, 3, -1], [-2, 3, 1], [5, 3, -1]], "k_point": [0.23, 0.27, 0.25]}, "large": {"atoms": 344, "nearest_image_Å": 15.9}}}, "notes_on_the_results": {"notes_with_values_in_HSE06_unless_they_name_another_method": ["Be_B–Mg_B(+2) is metastable: in r²SCAN the same atoms are 0.55 eV lower as another defect, which isn't counted and wasn't itself searched. There: One N lies 0.37 Å from a 3-fold site of B, with 2 N at 1.40 to 1.42 Å and 1 Mg at 2.16 Å. One Mg lies between the sites, with 4 N at 2.11 to 2.22 Å, 1 Be at 2.35 Å and 2 B at 2.57 Å. One Be lies between the sites, with 3 N at 1.63 to 1.77 Å. A 3-fold site of N is empty, 1.52 Å from the N, 1.41 Å from the Mg and 2.09 Å from the Be. A 3-fold site of B is empty, 2.53 Å from the N, 1.16 Å from the Mg and 1.20 Å from the Be. The two empty sites are 1.45 Å apart.", "Be_B–Mg_B(+1) has more bonds between the host's anions than at -2, so its further holes may be held by the rearranged host as much as by the defect.", "Be_B–Mg_B(0) has rearranged so that its parts' sites are 3.63 Å apart, against 2.50 Å for the nearest such sites, so its binding and levels aren't those of a plain pair on nearest sites.", "Be_B–Mg_B(-1) has rearranged so that its parts' sites are 3.63 Å apart, against 2.50 Å for the nearest such sites, so its binding and levels aren't those of a plain pair on nearest sites.", "Be_B–Mg_B(-2) has rearranged so that its parts' sites are 3.63 Å apart, against 2.50 Å for the nearest such sites, so its binding and levels aren't those of a plain pair on nearest sites. One on neighbouring sites was 0.47 eV higher."]}, "run_times": ["search of many r²SCAN relaxations, four at a time, in the small cell, 13 runs (96 atoms): 276 to 2,217 s each on 16 vCPUs (AMD EPYC).", "r²SCAN relaxation, in the main cell, 59 runs: 33 to 250 s each on 8 vCPUs (AMD EPYC, Intel Xeon).", "HSE06 band edges, in the primitive cell (4 atoms): 6 s on 32 vCPUs (AMD EPYC).", "r²SCAN band edges, in the primitive cell, 2 runs (4 atoms): 7 s each on 32 vCPUs (AMD EPYC).", "HSE06 relaxation, in the main cell, 33 runs: 5 to 17 s each on one H100.", "r²SCAN relaxation, in the large cell, 6 runs: 4 to 11 s each on one H100.", "PBE0 relaxation, in the main cell, 6 runs: 4 to 10 s each on one H100.", "PBE0 band edges, in the primitive cell (4 atoms): 7 s on 32 vCPUs (AMD EPYC)."]}